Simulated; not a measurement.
{"formula": "YO", "space_group": "Fddd", "property": "Bader charges", "method": {"name": "r²SCAN, with Bader's analysis of the density", "program": "our DFT code", "known_error": "In our tests on over 100 crystals, our DFT code's and VASP's mean charges of an element differed by 0.01 e in the median, and by about 0.3 e at most, in perchlorates, where our DFT code's match a calculation with all the electrons."}, "notes": ["A Bader charge is not an oxidation state: in a salt it's usually smaller, and in an alloy it also counts how the atoms share the space.", "Our own script averages the atoms' charges, and gives any maximum of the density on a bond between two like atoms of a non-metal or metalloid to those atoms.", "Electrons between the atoms, as in an electride, count as an atom's unless the density has a maximum there."], "caution": "The crystal's structure or ground state is in some doubt; see the notes after the results.", "structure": {"origin_choice": 2, "cell": {"a": 7.453, "b": 8.406, "c": 10.344}, "sites": [["Y", "16f", 0.125, 0.3338, 0.125], ["O", "16g", 0.125, 0.125, 0.2593]], "relaxed_in": "r²SCAN", "starting_structure": "a calculated one from the Alexandria database"}, "values": {"mean_charges_e": {"Y": 1.53, "O": -1.53}, "mean_basin_volumes_Å3": {"Y": 24.6, "O": 15.9}}, "ground_state": {"method": "r²SCAN", "program": "our DFT code", "energy_above_hull_meV_per_atom": 76, "magnetic_order": "none"}, "notes_on_the_results": {"notes": ["The remaining notes are on the crystal's structure and ground state.", "The ground state's bands, in r²SCAN, touch or overlap only slightly, and that functional can close a real gap."]}, "run_times": {"this_property": ["Our DFT code, r²SCAN single point with Bader charges (8 atoms, 576 k-points): 21 s on 4 vCPUs (AMD EPYC)."]}}